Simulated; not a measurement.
{"formula": "TiPd3Al2", "space_group": "P4/mmm", "property": "magnetic moments under pressure", "method": {"name": "r²SCAN, from cells of slightly less and more volume with the shape and atoms relaxed, at 0 K", "program": "dft", "known_error": "In our tests of r²SCAN on three strongly magnetic metals, the net moment's fall with pressure was within 12% of the measured one in two of them, but three times too small in YFe₂, and in 29 crystals whose d ln m/d ln V was 1 or more, another meta-GGA found no magnetic order in half, and typically differed by a factor of two in the rest."}, "notes": ["The remaining notes are on the crystal's structure and ground state.", "r²SCAN can give a metal moments that are too large, or that the real one lacks, and can choose the wrong order."], "caution": "The crystal's structure or ground state is in some doubt; see the notes after the results.", "structure": {"cell": {"a": 2.978, "c": 9.934}, "sites": [["Ti", "1a", 0, 0, 0], ["Pd", "1d", 0.5, 0.5, 0.5], ["Pd", "2h", 0.5, 0.5, 0.1886], ["Al", "2g", 0, 0, 0.3399]], "relaxed_in": "r²SCAN", "starting_structure": "a calculated one from the Alexandria database"}, "values": {"log_moment_slope_with_log_volume": 1.33, "hydrostatic_bulk_modulus_GPa": 165}, "ground_state": {"method": "r²SCAN", "program": "dft", "energy_above_hull_meV_per_atom": 31, "magnetic_order": "antiferromagnetic", "kind_of_order_is_decided_in_this_method": false}, "notes_on_the_results": {"notes": ["With 2% less and more volume (steps of 0.02 in ln V), and the shape and atoms relaxed, in the same magnetic order, the pressure changes by +3.45 and −3.14 GPa, which is a bulk modulus of 165 GPa. Each 1% of volume changes a by 0.38% and c by 0.25%.", "The integral of the spin density's size, which is 0.18 μB per atom, changes by −2.52% when squeezed and by +2.80% when stretched, so d ln m/d ln V is 1.33.", "The remaining notes are on the crystal's structure and ground state.", "The magnetic order is undecided, since the lowest states are too close to rank with confidence."]}, "run_times": {"this_property": ["r²SCAN relaxation in a fixed cell, 7 runs (24 atoms, 288 k-points, spin-polarised): from 51 s (2 steps) to 1.9 min (3 steps) on 16 vCPUs, summing to 10 min."]}}